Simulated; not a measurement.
{"formula": "Zr2TaPd9", "space_group": "P4/mmm", "property": "orbital make-up of the electronic states", "method": {"name": "r²SCAN, with Löwdin's projections of the states", "program": "our DFT code", "known_error": "In our tests on 61 crystals, our DFT code and VASP agreed within 0.05 eV on a centre and 1 point on a share nine times in ten, but another choice of orbitals often changes a share by 10 to 60% of itself, and typically moves a centre by 0.1 eV, or by 0.3 for an early metal's d and 0.7 for a metal's p."}, "notes": ["Our DFT code projects the states on free atoms' orbitals, made orthogonal by Löwdin's method, and our own script averages over energy, so counts and shares are approximate.", "A shell's centre is the mean energy of the middle 80% of its filled states, over all its element's atoms, and its marks are the means around their 10% and 90% points. Its count includes its share of the bonds, so a formally empty shell has one too.", "Energies are from the Fermi level, and states are counted down to −12 eV, or −17 for Zr 4d and Ta 5d. A shell may have gaps between its marks, so its centre is a mean and needn't be a level. Weight in a distant band can pull a mark far out, and the centre too.", "Densities of states are of both spins, and are converged to about 5%, except beside narrow peaks and in dips. Those at the Fermi level are averaged over about 0.1 eV, so beside a steep edge they take in its tail.", "The rest of the states lies in shells that aren't named, such as most elements' outer s, or in no orbital, as between the atoms. Most metals' empty p shells aren't projected on, so their neighbours' counts and shares take in part of that weight.", "These states are calculated without spin–orbit coupling, which would split Ta 5d."], "caution": "The crystal's structure or ground state is in some doubt; see the notes after the results.", "values": {"filled_shells": {"Zr 4d": {"electrons_per_atom": 2.8, "centre_eV": -4.11, "lower_mark_eV": -6.2, "upper_mark_eV": -1.4}, "Ta 5d": {"electrons_per_atom": 3.7, "centre_eV": -3.83, "lower_mark_eV": -6.3, "upper_mark_eV": -0.3}, "Pd 4d": {"electrons_per_atom": 9.2, "centre_eV": -4.3, "lower_mark_eV": -6.1, "upper_mark_eV": -2.4}}, "states_at_the_fermi_level_per_eV_per_atom": 0.65, "mean_states_per_eV_per_atom_in_ranges_from_the_fermi_level": {"−1.5 to 0 eV": 0.14, "−0.3 to 0 eV": 0.33, "0 to 0.3 eV": 1.35, "0 to 1.5 eV": 1.19}, "shares_at_the_fermi_level_percent": {"Ta 5d": 36, "Zr 4d": 21, "Pd 4d": 21, "the rest": 22}, "states_at_the_fermi_level_per_eV_per_atom_of_its_element": {"Zr 4d": 0.83, "Ta 5d": 2.76, "Pd 4d": 0.18}}, "structure": {"cell": {"a": 3.979, "c": 11.939}, "sites": [["Zr", "2g", 0, 0, 0.3327], ["Ta", "1a", 0, 0, 0], ["Pd", "1c", 0.5, 0.5, 0], ["Pd", "2e", 0, 0.5, 0.5], ["Pd", "2h", 0.5, 0.5, 0.3304], ["Pd", "4i", 0, 0.5, 0.1619]], "relaxed_in": "r²SCAN", "starting_structure": "a calculated one from the Alexandria database"}, "ground_state": {"method": "r²SCAN", "program": "our DFT code", "energy_above_hull_meV_per_atom": 86, "magnetic_order": "ferromagnetic", "kind_of_order_is_decided_in_this_method": false}, "notes_on_the_results": {"notes": ["Within 1.5 eV of the Fermi level the density of states, per eV and atom and averaged over about 0.1 eV, is highest (2.11) at +0.50 eV. It stays above half of that from +0.08 to +0.88 eV. Within 1.5 eV of the Fermi level it is lowest (0.051) at −0.60 eV.", "The remaining notes are on the crystal's structure and ground state.", "The magnetic order is undecided, since the lowest states are too close to rank with confidence. DFT often gives a metal weak moments that the real one lacks, so this one's may not be real.", "The moments vanish in a run with spin–orbit coupling, so the magnetic order that is given may exist only without it."]}, "run_times": {"this_property": ["Our DFT code, r²SCAN single point with density of states, 2 runs (12 atoms, 1,734-point k-mesh for the density of states, spin-polarised): 89 s (243 k-points) and 2.8 min (980 k-points) on 16 vCPUs (Intel Xeon)."]}}